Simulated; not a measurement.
{"material": "amorphous Si₆₈Ge₃₂ oxide", "family": "silicate glasses and oxynitrides", "design": {"base": "Si", "second": "Ge", "second_percent": 32, "third": null, "third_percent": 0, "fourth": null, "fourth_percent": 0, "nitrogen": 0}, "nominal_atomic_percent": {"Ge": 10.67, "O": 66.67, "Si": 22.67}, "method": "One cell of this glass, which learned potentials quenched from the melt and DFT then relaxed. One cell's values scatter about the glass's. Springs kept the hot anions from pairing. So fast a quench leaves more disorder than a real glass has, and the composition may really crystallise or unmix. VASP then calculated the cells in r²SCAN+rVV10 at one k-point, without spin. A cell counts as relaxed if no force is over 0.15 eV/Å. A learned potential proposes how the ions follow a strain or a field, and directions in which it slides are pinned. That can leave one cell's modulus a fifth too high. The moduli are Voigt's averages, an upper bound. Neighbours are counted within 1.32 times the cation's usual distance to its three nearest anions, and their means are over the cations. The mean bond length averages each kind of bond's median. The formation energy is from the elements' crystals and molecules, whose runs had their own cutoff and k-meshes, with no correction. The electrons' responses are plain r²SCAN's. The spectrum is of independent electrons on a finer mesh, with the empty bands raised by HSE06's shift. Tauc's line is fitted where α is 30,000 to 200,000 per cm, and no gap is given where it ends well below the cells' lowest transitions. The index is at 633 nm, from ε∞ in a finite field, with that spectrum's dispersion.", "check_against_measurements": {"summary": "Against measurements on dense films and bulk glasses of oxides and oxynitrides, this method's mean error, and its root-mean-square error in a change, were: density 1% low and 5% (45 cases); Young's modulus 18% low and 21% (29 cases); index 1% high and 3% (34 cases); dielectric constant κ 3% low and 37% (76 cases); Tauc gap 13% low and 23% (31 cases, and 1 with no value). Over amorphous materials of all sorts, they were 1% high and 2% for 50 bond lengths, and 1% high and 13% for 53 coordination numbers. No formation energy or thermal conductivity was compared.", "properties": {"density": {"bar": "met", "least_change_taken_as_resolved": "12%"}, "Young's modulus": {"bar": "missed, with an error in a change of 21% (23% among films), against a bar of 11% and 64% for predicting no change", "least_change_taken_as_resolved": "26%"}, "refractive index": {"bar": "missed, with an error in a change of 4.1% among films, against a bar of 3.5% and 19% for predicting no change", "least_change_taken_as_resolved": "7%"}, "dielectric constant κ": {"bar": "missed, with an error in a change of 37% (45% among films), against a bar of 15% and 90% for predicting no change", "least_change_taken_as_resolved": "45%"}, "Tauc gap": {"bar": "missed, with an error in a change of 23%, against a bar of 9% and 39% for predicting no change", "least_change_taken_as_resolved": "26%"}, "mean bond length": {"bar": "missed, with an error in a change of 2.7% among films, against a bar of 2% and 22% for predicting no change", "least_change_taken_as_resolved": "4%"}, "mean coordination number": {"bar": "missed, with an error in a change of 13% (15% among films), against a bar of 10% and 69% for predicting no change", "least_change_taken_as_resolved": "17%"}}}, "atoms_in_the_cell": {"Ge": 11, "O": 68, "Si": 23}, "density_g_per_cm3": 2.558, "youngs_modulus_gpa": 55.906, "mean_coordination": 4.0, "mean_bond_length_angstrom": 1.661, "formation_energy_ev_per_atom": -2.573, "bulk_modulus_gpa": 33.035, "shear_modulus_gpa": 22.951, "failures": [], "structure_from_the_learned_potential": {"cubic_cell_side_angstrom": 11.807, "positions_angstrom": {"Ge": [[7.521, 0.823, 2.256], [2.79, 7.139, 5.313], [4.499, 9.794, 8.063], [2.494, 11.459, 6.14], [9.475, 7.586, 7.836], [3.279, 9.975, 3.556], [6.558, 9.97, 3.408], [11.071, 8.751, 1.208], [0.273, 3.097, 8.784], [9.349, 2.802, 0.714], [6.432, 3.739, 5.064]], "O": [[11.132, 9.959, 2.474], [1.326, 7.281, 6.179], [2.234, 11.07, 4.447], [0.732, 7.801, 1.371], [6.4, 5.24, 5.897], [6.988, 1.291, 9.238], [2.473, 5.975, 4.043], [10.691, 4.102, 9.194], [7.482, 2.629, 5.878], [8.374, 0.259, 5.919], [5.047, 6.235, 3.764], [10.52, 0.248, 7.274], [0.362, 2.918, 7.057], [8.894, 6.032, 8.377], [2.67, 8.503, 11.489], [8.898, 2.233, 10.94], [10.105, 8.428, 9.21], [6.542, 7.662, 5.366], [0.013, 4.091, 4.876], [9.249, 8.753, 3.873], [3.778, 4.628, 2.191], [11.613, 8.981, 4.958], [9.059, 1.576, 1.936], [1.691, 3.891, 9.379], [4.766, 1.207, 10.616], [8.191, 6.346, 2.93], [0.94, 8.51, 9.5], [1.794, 3.179, 1.225], [1.213, 11.474, 7.295], [10.695, 7.113, 6.714], [4.737, 1.983, 8.035], [0.094, 4.913, 2.29], [6.485, 1.058, 0.888], [5.722, 0.658, 6.073], [11.057, 3.057, 0.59], [6.838, 1.228, 3.813], [6.458, 3.12, 11.017], [5.032, 11.227, 8.857], [11.1, 9.431, 11.433], [7.721, 10.929, 2.496], [6.982, 8.49, 2.581], [10.415, 1.914, 5.292], [9.811, 4.077, 6.747], [6.901, 10.088, 5.137], [8.427, 8.666, 6.951], [3.31, 7.158, 1.824], [2.505, 9.678, 2.028], [3.331, 4.495, 11.357], [4.829, 3.074, 5.427], [4.178, 6.647, 6.245], [11.437, 10.734, 9.272], [4.909, 10.523, 3.19], [3.449, 8.507, 4.456], [9.677, 4.415, 3.612], [3.11, 1.268, 6.107], [3.591, 8.696, 9.054], [3.566, 10.188, 6.655], [9.519, 7.948, 1.394], [5.958, 9.05, 7.52], [11.287, 6.544, 4.217], [10.387, 11.179, 4.657], [4.393, 2.539, 0.969], [8.114, 3.646, 8.859], [8.505, 4.252, 1.255], [0.791, 5.092, 11.559], [7.014, 4.011, 3.429], [0.228, 1.401, 9.217], [2.417, 6.423, 9.84]], "Si": [[5.381, 0.96, 9.138], [11.186, 5.008, 3.723], [2.418, 8.043, 9.958], [8.318, 4.753, 2.8], [3.309, 3.708, 0.97], [5.532, 2.005, 11.794], [7.629, 2.599, 9.987], [9.38, 4.477, 8.271], [11.79, 0.102, 8.254], [5.515, 6.452, 5.312], [8.501, 7.902, 2.679], [11.66, 7.464, 5.5], [10.564, 9.738, 3.976], [3.662, 6.027, 2.928], [7.131, 1.104, 5.411], [9.965, 0.441, 5.783], [6.972, 8.913, 6.273], [11.351, 9.246, 9.849], [2.044, 5.005, 10.506], [0.449, 4.06, 0.972], [11.007, 3.253, 5.988], [2.294, 8.275, 1.232], [4.594, 1.797, 6.42]]}}, "structure_relaxed_by_dft": {"cubic_cell_side_angstrom": 11.802, "positions_angstrom": {"Ge": [[7.528, 0.825, 2.265], [2.794, 7.145, 5.313], [4.493, 9.789, 8.045], [2.482, 11.453, 6.134], [9.468, 7.58, 7.828], [3.28, 9.979, 3.548], [6.562, 9.971, 3.406], [11.069, 8.733, 1.219], [0.272, 3.092, 8.781], [9.347, 2.804, 0.705], [6.429, 3.737, 5.059]], "O": [[11.119, 9.95, 2.477], [1.326, 7.282, 6.183], [2.225, 11.072, 4.438], [0.739, 7.787, 1.393], [6.422, 5.247, 5.884], [6.975, 1.286, 9.227], [2.471, 5.979, 4.041], [10.684, 4.096, 9.193], [7.473, 2.631, 5.889], [8.366, 0.266, 5.949], [5.049, 6.223, 3.764], [10.526, 0.252, 7.271], [0.363, 2.909, 7.054], [8.892, 6.026, 8.375], [2.659, 8.488, 11.48], [8.889, 2.223, 10.93], [10.102, 8.421, 9.201], [6.542, 7.675, 5.35], [0.019, 4.093, 4.872], [9.235, 8.746, 3.882], [3.772, 4.626, 2.19], [11.601, 8.987, 4.967], [9.062, 1.592, 1.947], [1.693, 3.889, 9.368], [4.763, 1.199, 10.617], [8.166, 6.338, 2.943], [0.937, 8.499, 9.49], [1.793, 3.177, 1.215], [1.222, 11.452, 7.313], [10.684, 7.101, 6.705], [4.719, 1.998, 8.04], [0.098, 4.915, 2.281], [6.496, 1.059, 0.892], [5.707, 0.664, 6.085], [11.054, 3.064, 0.572], [6.836, 1.219, 3.824], [6.451, 3.114, 11.012], [5.008, 11.231, 8.836], [11.097, 9.403, 11.435], [7.739, 10.925, 2.499], [6.974, 8.488, 2.574], [10.406, 1.916, 5.287], [9.809, 4.077, 6.742], [6.906, 10.104, 5.137], [8.429, 8.67, 6.946], [3.321, 7.158, 1.823], [2.505, 9.676, 2.02], [3.339, 4.488, 11.352], [4.822, 3.083, 5.43], [4.189, 6.655, 6.243], [11.431, 10.723, 9.278], [4.914, 10.531, 3.186], [3.458, 8.507, 4.445], [9.679, 4.422, 3.607], [3.095, 1.271, 6.113], [3.584, 8.693, 9.039], [3.565, 10.178, 6.63], [9.524, 7.916, 1.413], [5.962, 9.054, 7.513], [11.293, 6.549, 4.209], [10.359, 11.178, 4.654], [4.397, 2.532, 0.979], [8.108, 3.639, 8.851], [8.507, 4.258, 1.247], [0.8, 5.098, 11.547], [7.021, 3.988, 3.421], [0.231, 1.398, 9.221], [2.427, 6.417, 9.825]], "Si": [[5.366, 0.963, 9.131], [11.191, 5.011, 3.717], [2.416, 8.035, 9.946], [8.316, 4.75, 2.796], [3.311, 3.7, 0.972], [5.531, 1.996, 11.796], [7.62, 2.592, 9.977], [9.374, 4.472, 8.267], [11.787, 0.096, 8.262], [5.523, 6.456, 5.307], [8.489, 7.89, 2.686], [11.657, 7.465, 5.498], [10.547, 9.736, 3.981], [3.661, 6.025, 2.927], [7.122, 1.101, 5.426], [9.955, 0.445, 5.786], [6.976, 8.922, 6.264], [11.345, 9.235, 9.849], [2.056, 5.002, 10.494], [0.451, 4.063, 0.962], [11.004, 3.253, 5.982], [2.297, 8.268, 1.233], [4.578, 1.807, 6.423]]}}, "run_times": ["melt and quench on the learned potential PET-MAD-S 1.6 (with VASP's single points, to correct its pressure), 5 runs (102 atoms): 5,595 to 11,861 s each on 4 vCPUs (AMD EPYC).", "r²SCAN+rVV10 relaxation in VASP, 6 runs (99 to 102 atoms): 552 to 1,720 s each on 16 vCPUs (AMD EPYC, Intel Xeon).", "r²SCAN response to a field in VASP, 4 runs (99 to 102 atoms): 1,088 to 2,840 s each on 16 vCPUs (AMD EPYC, Intel Xeon).", "r²SCAN response to a field in VASP (again, by damped steps, as the Born charges had missed their sum rule), 3 runs (99 to 102 atoms): 1,404 to 6,089 s each on 16 vCPUs (AMD EPYC, Intel Xeon).", "r²SCAN+rVV10 force constants in VASP, 4 runs (99 to 102 atoms): 1,093 to 2,295 s each on 16 vCPUs (AMD EPYC, Intel Xeon).", "r²SCAN+rVV10 elastic constants in VASP, 6 runs (99 to 102 atoms): 1,538 to 4,290 s each on 16 vCPUs (AMD EPYC, Intel Xeon).", "HSE06 levels in VASP, 4 runs (99 to 102 atoms): 251 to 261 s each on 16 vCPUs (AMD EPYC).", "r²SCAN optical spectrum in VASP, 4 runs (99 to 102 atoms): 524 to 678 s each on 16 vCPUs (AMD EPYC, Intel Xeon).", "melt and quench on the learned potential PET-MAD-S 1.6 (99 atoms): 3,506 s on 4 vCPUs (Intel Xeon)."]}